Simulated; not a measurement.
{"title": "A matched pair for the selective deposition of Ru: Ru(EtCp)₂, with hexyne as the inhibitor, on oxidised Ru and on SiOCH", "precursor": "Ru(EtCp)₂ [bis(ethylcyclopentadienyl)ruthenium]", "inhibitor": "hexyne [3-hexyne]", "series": ["Selective deposition: Ru(EtCp)₂ [bis(ethylcyclopentadienyl)ruthenium], after hexyne [3-hexyne], on two surfaces. The first is each member in turn, and the second is methylated amorphous SiO₂ (a model of SiOCH), with 2.8 Si–CH₃ and 1.4 OH per nm²", "Selective deposition: Ru(EtCp)₂ [bis(ethylcyclopentadienyl)ruthenium], after each inhibitor, on two surfaces. The first is a disordered RuO₂ layer on Ru(0001), with 3.8 OH per nm² (a model of ruthenium's native oxide), and the second is methylated amorphous SiO₂ (a model of SiOCH), with 2.8 Si–CH₃ and 1.4 OH per nm²"], "method": "Plane-wave PAW DFT, on periodic slabs. Learned potentials quenched any glass and proposed the poses and paths, and r²SCAN+rVV10 refined the lowest, so it gives the structures, bond lengths and charges. The other functionals' energies are single points on those structures, with hybrids only where the slab has a gap. A lower pose or path may exist, and only a few sorts of first reaction were searched. On a layer those were up to three sorts at what is left of the surface, and one attack on the inhibitor.", "known_errors": "Such calculations failed our test of whether they predict a measured selectivity. A kinetic rule, which we fixed beforehand, turned their energies into a call of growth on one surface, on the other, or with no selectivity. It was right for 22 of 50 published cases (44%), where always saying “no selectivity” is right for 25. Of the 25 selective cases it got 6 and had 3 backwards, and it called 9 of the other 25 selective. Where all the functionals agreed it was right for 19 of 38. On 24 further cases it got 11, as does that same guess. This tests the slabs, the energies and that rule together, and says nothing of any one energy's accuracy. The simpler comparisons of rates that are given here weren't tested themselves, and neither they nor the methods' agreement should be read as a forecast of whether or where a film grows. Each surface is one small, ideal patch, which is taken to stay as it is. A rate is that of the most reactive site that was found, however scarce, so a face with few such sites can seem as reactive as one with many. Steps, grain boundaries, dirt, later reactions, the precursor's decomposition in the gas and the growth of nuclei are left out, so a ratio of first steps' rates isn't a film's selectivity. This method's transition states missed our check against measurements: r²SCAN+rVV10 put 18 of 19, mostly of small molecules on silicon and metals, lower against the gas than experiments do, and was off by 0.38 eV on average (76% of their mean size, or 3.7 decades in a rate at 250 °C), and rev-vdW-DF2 by 0.30 eV (59%). A second check judged r²SCAN+rVV10's mean errors by pass marks that we fixed beforehand. Its measurements are mostly of small molecules, and its desorptions mostly of weakly bound ones, near 200 K. The 55 free-energy barriers to desorption from metals were 22% off, mostly too high, which passes, but is no better than guessing one value for all (rev-vdW-DF2 was 30% off, mostly too low, and misses). Without Au and Ag r²SCAN+rVV10's error is 32%, which would miss. The 31 on bare oxides and graphite were 18% off, which passes (rev-vdW-DF2 was 29% off, and misses). The 20 prefactors of desorption were 1.5 decades off, mostly too high, which only just passes, but is no better than guessing one value for all. The 16 free-energy barriers to a first reaction on metals were 26% off, mostly too low, which misses (rev-vdW-DF2 was 26% off, mostly too low, and misses). The 14 free-energy barriers to a layer's decomposition on metals were 51% off, mostly too high, which misses, and is no better than guessing one value for all (rev-vdW-DF2 was 50% off, and misses). The worst was four times too high, in a perfect layer that left its fragments no free site, and 3 more layers gave no value. The 10 chances that a precursor reacts at a collision were 4.2 decades off, too high in 8, which misses, and is no better than guessing one value for all (rev-vdW-DF2 was 4.0 decades off, too high in 8, and misses). About half of those references are our estimates from the dose that saturates a face, whereas the calculation is for its best site. The 12 chances that H₂ or CH₄ reacts at a collision with a metal were 1.6 decades off, too high in 12, which passes (rev-vdW-DF2 was 1.0 decades off, too high in 10, and passes). The 43 full layers' densities were 27% off, which misses. On metals the outcome was right for 42 of 43 molecules that react on heating, and 18 of 27 that leave whole, which misses. Another 5 of its slowest cases hadn't ended. No rate was checked for a precursor of Mo, Ru or Hf, on a native oxide, or for any precursor on a layer. The SiOCH slab may not be in its lowest form. ", "definitions": "Energies are electronic ones, in eV, with no zero-point term. A binding energy, a top and a reaction energy count from the surface and the molecule apart, and are negative where they lie lower. A reaction's top is its highest saddle, or what stands in for one, and its products may lie higher still. Its barrier is that top above the whole molecule's bound state, as it's given. No barrier was searched between that state and the gas or a path's start, so the desorption barrier is taken as the binding's size. A reaction's values are those of the site where its path was followed, and its product may lie lower at another. A table of the fastest reaction's rates takes each method's own fastest at each temperature. But on a layer each reaction's way in from the gas was followed too, and gives the top where it's the harder step. A star marks what is bound to the surface, and ·H a molecule or ligand that has taken up a hydrogen.", "rates": {"about": "Rates are by transition-state theory, from each named method's energies on r²SCAN+rVV10's structures, with a value for each temperature. The spread is the range of the methods' logarithms. rev-vdW-DF2 and optB88-vdW are close kin, so their agreement shows little. Gases are ideal, with their translation, rigid rotation, symmetry number and spin. Calculated vibrations are r²SCAN+rVV10's harmonic ones, of the whole molecule and of the surface's light atoms that it engages. A small imaginary one counts as real, and any under 50 cm⁻¹ is raised to that. Estimated vibrations come from a rule of ours, which turns a gas's rigid motions into soft vibrations and is fitted to calculated ones, so their prefactors are only typical ones. On 919 calculated states, most of them outside that fit, it misses the free energy's thermal part by 12% on average (about 13-fold in a rate at 280 °C), and by far more with bulky ligands, so it's shifted to match a like calculated state where there is one. For a bulky precursor that is bonded or reacting on an insulator's layer, that shift instead comes from fits of ours to how tightly its structure is held, made on about 4,000 calculated states. With each face left out in turn, they miss those states' thermal part by 5% on average (about threefold in a rate at 250 °C). They're less sure in the most crowded states, and at a top that is no saddle. On a conductor's layer the same fits are used, and are less sure, since they were made on insulators. They're corrected there by half of their mean miss on the clean face, for that precursor or else for others. Every site is taken to cover 0.2 nm², to match the calculated one, to ignore its neighbours and to trap each molecule that strikes it while it's empty. Desorption follows from that by detailed balance. “At once” marks a constant over kT/h, about 10¹³ s⁻¹, where this theory fails and no spread is given. A reaction's rate is how fast an unreacted site is converted for good, if that were its only reaction. A product can fall back until its by-product leaves, or until a further step uses it up, which is assumed to take a second. Only the time that a site spends unreacted is counted, so a rate can exceed that step's. The rate includes the wait for a molecule, so it can't exceed the collisions, and methods that all reach that limit may still differ on the barrier. Tunnelling, other conformers and a weakly bound molecule's free gliding are left out, so the spread isn't the whole error. These are single steps on an ideal face, and not rates of growth.", "celsius": [150, 250, 350], "pressures_Pa": {"precursor": 10, "inhibitor": 100}}, "surfaces": {"oxidised Ru": {"is": "a disordered RuO₂ layer on Ru(0001), with 3.8 OH per nm² (a model of ruthenium's native oxide)", "note": "This is one patch of 1.6 nm², whose sites differ from each other and from other patches', and it has many forms of much the same energy. Its thickness and oxygen content were set, and not calculated. In r²SCAN+rVV10 some of its Ru have weak moments, which weren't checked against a measurement.", "work_function_eV": {"r²SCAN+rVV10": 5.54}}, "SiOCH": {"is": "methylated amorphous SiO₂ (a model of SiOCH), with 2.8 Si–CH₃ and 1.4 OH per nm²", "note": "This is one patch of 1.5 nm² of one glass, whose sites differ from each other and from other patches'. It has strained small rings, and hollows about 5 Å deep. Its methyls are all on top, where a real low-k film also has them inside, and often pores.", "slab's_band_edges_from_the_vacuum_eV": {"r²SCAN+rVV10": {"highest_filled": -7.73, "lowest_empty": -1.43}, "HSE06-D3(BJ)": {"highest_filled": -8.57, "lowest_empty": -1.24}}}}, "precursor_on_the_clean_surfaces": {"SiOCH": {"cell": "1.45 nm², 109 atoms before the gas, 1×1 k-points and 540 eV", "whole_molecule": {"shortest_distances_Å": {"its C to the face's H": 2.1}, "bader_charge_of_the_bound_molecule_e": 0.03, "binding_energy_eV": {"r²SCAN+rVV10": -0.84, "rev-vdW-DF2": -0.77, "optB88-vdW": -1.1, "HSE06-D3(BJ)": -0.97, "ωB97M-V": -0.9, "spread": "0.33 eV (39%)"}, "vibrations": "calculated", "desorption": {"log10_prefactor_per_second_at_250_C": 17.3, "log10_rate_constant_per_second": {"r²SCAN+rVV10": [8.6, 10.3, 11.4], "rev-vdW-DF2": [9.3, 10.9, 11.9], "optB88-vdW": [5.5, 7.8, 9.3], "HSE06-D3(BJ)": [7.0, 9.0, 10.3], "ωB97M-V": [7.8, 9.6, 10.8], "spread": [3.8, 2.6]}}}, "fastest_reaction_by_r²SCAN+rVV10_at_250_C": {"equation": "O–H* + Ru(EtCp)₂ → O–Ru(EtCp)* + EtCpH", "doubts": ["Some of these results are doubtful; see the notes after them."], "sort": "exchange of its EtCp with the face's O–H", "lengths_at_its_top_Å": {"O–H, parting": 1.24, "H–C, forming": 1.35, "Ru–O, forming": 2.17}, "desorption_barrier_of_the_by_product_eV": {"r²SCAN+rVV10": 1.73, "rev-vdW-DF2": 1.62, "optB88-vdW": 1.71, "HSE06-D3(BJ)": 1.57, "ωB97M-V": 1.57, "spread": "0.16 eV (9%)"}, "vibrations": "calculated", "log10_prefactor_per_second_at_250_C": 12.2, "notes_on_the_results": {"doubts": ["A stretch of its way has no located saddle, and a higher one may lie there."]}}}}, "inhibitor_on_the_clean_surfaces": {"oxidised Ru": {"whole_molecule": {"shortest_distances_Å": {"its C to the face's Ru": 2.06}, "its_most_stretched_bond": "C–C, by 5%", "bader_charge_of_the_bound_molecule_e": 0.19, "binding_energy_eV": {"r²SCAN+rVV10": -1.39, "rev-vdW-DF2": -1.0, "optB88-vdW": -1.23, "spread": "0.39 eV (28%)"}, "vibrations": "calculated", "desorption": {"log10_prefactor_per_second_at_250_C": 19.0, "log10_rate_constant_per_second": {"r²SCAN+rVV10": [3.3, 6.4, 8.4], "rev-vdW-DF2": [8.0, 10.1, 11.5], "optB88-vdW": [5.3, 7.9, 9.7], "spread": [4.7]}}}, "fastest_reaction_by_r²SCAN+rVV10_at_250_C": {"equation": "hexyne → C₆H₁₀*, with new covalent bonds (one of its paths)", "doubts": ["Some of these results are doubtful; see the notes after them."], "sort": "a reaction in which the face's O–H bond parts", "lengths_at_its_top_Å": {"O–H, parting": 0.97, "C–O, forming": 2.36}, "bader_charge_of_the_gas's_atoms_at_its_end_e": 1.42, "reaction_energy_eV": {"r²SCAN+rVV10": -3.33, "rev-vdW-DF2": -3.07, "optB88-vdW": -3.16, "spread": "0.26 eV (8%)"}, "vibrations": "calculated", "log10_prefactor_per_second_at_250_C": 13.8, "notes_on_the_results": {"doubts": ["One of its bonds parts where no saddle was located, so its saddle is that of another stage."]}}, "other_reactions": [{"equation": "hexyne → C₆H₁₀*, with new covalent bonds (one of its paths)", "doubts": ["Some of these results are doubtful; see the notes after them."], "r²SCAN+rVV10": {"reaction_energy_eV": -3.35}, "notes_on_the_results": {"doubts": ["Its reaction energy is that of a lower form of the product, to which no way was calculated."]}}, {"equation": "hexyne → C₆H₉* + H*, by C–H scission", "r²SCAN+rVV10": {"reaction_energy_eV": -1.02}, "notes_on_the_results": {"doubts": ["At 250 °C its product mostly falls back."]}}, {"equation": "O–H* + hexyne → O–(hexyne·H)*", "r²SCAN+rVV10": {"reaction_energy_eV": -1.78}}]}}, "inhibitor_layers": {"oxidised Ru": {"form": "a layer of C₆H₁₀ from hexyne, held by C–O bonds (hexyne → C₆H₁₀*)", "doubts": ["Some of these results are doubtful; see the notes after them."], "molecules_in_the_cell": 1, "molecules_per_nm2": 0.6, "height_Å": 3.5, "bonds_to_the_face": {"C–O": {"for_each_molecule": 2.0, "mean_Å": 1.35}}, "share_of_the_face_hidden_from_above": 0.23, "widest_opening_from_above_Å": 8.9, "face's_protons_left_in_the_cell": {"O–H": 6}, "energy_of_adding_the_first_eV": {"r²SCAN+rVV10": -3.35, "optB88-vdW": -3.18}, "notes_on_the_results": {"doubts": ["The layer that we call full hides 23% of the face, not counting the face's own groups, and has an opening 8.9 Å wide. One more molecule can be added, and only our criterion on its energy stops the layer there."]}}, "SiOCH": {"no_layer": "No layer was built, since by r²SCAN+rVV10 the whole molecule leaves within a second even at 100 °C, and no reaction that was found would leave a lasting product within an hour at 1 kPa and up to 400 °C."}}, "precursor_on_a_full_layer": {"oxidised Ru": {"not_searched": ["The clean face's reaction Ru(EtCp)₂ → Ru(EtCp)* + EtCp* wasn't searched here."], "whole_molecule": {"shortest_distances_Å": {"its H to the face's O": 2.26}, "height_of_its_Ru_above_the_undisturbed_layer's_highest_heavy_atom_Å": 0.0, "bader_charge_of_the_bound_molecule_e": 0.13, "binding_energy_eV": {"r²SCAN+rVV10": -1.2, "rev-vdW-DF2": -0.97, "optB88-vdW": -1.34, "spread": "0.37 eV (31%)"}, "vibrations": "estimated", "desorption": {"log10_prefactor_per_second_at_250_C": 18.2, "log10_rate_constant_per_second": {"r²SCAN+rVV10": [5.3, 7.8, 9.5], "rev-vdW-DF2": [8.0, 10.0, 11.3], "optB88-vdW": [3.6, 6.4, 8.3], "spread": [4.4, 3.6, 3.0]}}}, "other_reactions": [{"equation": "O–H* + Ru(EtCp)₂ → O–Ru(EtCp)* + EtCpH", "doubts": ["Some of these results are doubtful; see the notes after them."], "r²SCAN+rVV10": {"reaction_energy_with_the_by_product_in_the_gas_eV": 1.28}, "notes_on_the_results": {"doubts": ["Its saddle wasn't followed down to the reactants and the products."]}}]}}, "precursor_on_a_layer_with_one_molecule_missing": {"oxidised Ru": "The cell holds one molecule, so this is the clean surface."}, "comparison": {"about": "These are calculated steps on ideal slabs, and no forecast of whether or where a film grows, even where the methods agree. A rule that we built on such steps called 22 of 50 published cases of selective deposition rightly (44%), where always saying “no selectivity” gets 25. What follows comes from the same states as the rates above. The precursor's uptake is how often an empty site gains it for at least a second. Where the bound molecule stays that long, every collision is assumed to count, less any that a calculated saddle before that state turns back. Otherwise it's the collisions times the chance of its likeliest reaction that leaves its central atom there. It has a range where a product can fall back or carry that atom off, or where the whole molecule, if it ignored its neighbours, would fill most sites but leaves within a second, as the further step that uses that state up takes a second or no time. Where r²SCAN+rVV10 has a by-product leave within that second, its calculated exit is the further step, and gives no range. By our own criterion the inhibitor stays where a lone molecule takes the layer's form within 100 s at 100 Pa, and then can't return to the gas within a second. A form that loses an H to a metal, or an acidic one to a bare metallic nitride's N or a metal's adsorbed O (whose hop to the metal is assumed), stays instead unless it's over 0.2 eV uphill in free energy, with that H adsorbed or gone as H₂ at 0.1 Pa, and always where we lack the H's energy. The layer is then taken to be complete, unless heat removes one of its molecules, or takes one over the top of a scission on a metal (other than a β hydrogen's), within a second, which may only thin it, and the precursor then has no rate. Nor has it where a form that wouldn't last crosses such a top, or loses one of two fragments other than H, sooner than it returns to the gas. Otherwise, where no form stays the surface is taken to be clean, though a few molecules may still break there, and where only another form does, whose layer wasn't calculated, the precursor has no rate. A layer is full by our own cut-off on what a further molecule gains, and a missing molecule's site is as it was before the inhibitor came. Further bonds, cross-links and reactions of a molecule's leftover ligands are left out, and only a few sorts of loss were searched. A form that has given off a by-product is assumed not to return, though on a hydroxylated oxide it might, by taking a neighbouring OH's proton.", "the_inhibitor's_fate": {"oxidised Ru": {"note": "These leave out its decomposition, which has no calculated rate.", "r²SCAN+rVV10": ["stays unless it decomposes", "stays unless it decomposes", "stays unless it decomposes"], "rev-vdW-DF2": ["stays unless it decomposes", "stays unless it decomposes", "stays unless it decomposes"], "optB88-vdW": ["stays unless it decomposes", "stays unless it decomposes", "stays unless it decomposes"]}, "SiOCH": {"r²SCAN+rVV10": ["reacts too slowly to stay", "reacts too slowly to stay", "reacts too slowly to stay"], "rev-vdW-DF2": ["reacts too slowly to stay", "reacts too slowly to stay", "reacts too slowly to stay"], "optB88-vdW": ["reacts too slowly to stay", "reacts too slowly to stay", "reacts too slowly to stay"], "HSE06-D3(BJ)": ["reacts too slowly to stay", "reacts too slowly to stay", "reacts too slowly to stay"], "ωB97M-V": ["reacts too slowly to stay", "reacts too slowly to stay", "reacts too slowly to stay"]}}, "log10_of_the_precursor's_uptake_on_oxidised Ru_over_that_on_SiOCH": {"without the inhibitor": {"r²SCAN+rVV10": ["18.7 to 22.7", 17.6, "12.0 to 14.4"], "rev-vdW-DF2": ["16.8 to 19.8", "13.3 to 15.1", "8.3 to 12.0"], "optB88-vdW": ["14.4 to 18.1", 13.7, "8.6 to 11.9"], "spread": [4.6, 4.3]}}, "at_250_C": {"the inhibitor": "By r²SCAN+rVV10, on oxidised Ru the inhibitor stays unless it decomposes, and on SiOCH it reacts too slowly to stay. On oxidised Ru one more molecule would still lower the free energy, by about 0.5 eV, so a real layer may be denser, and may block better. On oxidised Ru the layer that we call full hides only 23% of the face, not counting any groups of the face's own. On oxidised Ru no rate is given for the layer's loss by heat or H₂.", "without the inhibitor": "By r²SCAN+rVV10, on oxidised Ru the precursor is taken up by reacting (Ru(EtCp)₂ → C₁₄H₁₇Ru* + H*, by C–H scission), at very roughly 10^3 s⁻¹. On oxidised Ru the top is approximate, so the rate is rough. On SiOCH the precursor is taken up by reacting (O–H* + Ru(EtCp)₂ → O–Ru(EtCp)* + EtCpH), at under 10^-10 s⁻¹. On SiOCH part of that reaction's way has no calculated top, so the rate may be too high. Its calculated uptake is at least tenfold faster on oxidised Ru by all 3 methods."}}, "run_times": {"about": "Measured hours of all the calculations that this pair draws on, most of which other records share. A card is a GPU.", "programs": ["dft", "dft", "PET-MAD-S 1.6.0", "PET-OMat-S 1.0.0", "dft-python", "simple-dftd3 1.7"], "r²SCAN+rVV10": {"core_hours": 5371.17, "card_hours": 7.68}, "rev-vdW-DF2": {"core_hours": 196.96}, "optB88-vdW": {"core_hours": 233.32}, "HSE06-D3(BJ)": {"core_hours": 0.17, "card_hours": 0.06}, "ωB97M-V": {"core_hours": 0.42, "card_hours": 0.14}, "searches, and other runs": {"core_hours": 2118.56, "card_hours": 0.14}}}